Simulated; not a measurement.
{"formula": "La4N2Se3", "space_group": "C2/c", "property": "surface energy and band edges", "of": {"face": "(1 1 0)", "termination": "LaN, with Se at 0.11 Å beneath it as cut"}, "method": {"name": "r²SCAN+rVV10 on a slab, with HSE06 for the band edges that are marked so", "program": "dft", "known_error": "In our tests on ten faces, ionisation energies were on average 0.4 eV off in HSE06 and 0.8 in r²SCAN, and up to 1.1 and 1.7 too low (MgO), and seven faces' affinities 0.3 and 0.4 eV off on average, and up to 0.9 and 1.2; the surface energy is untested."}, "notes": ["The band edges are the crystal's own, and leave out the face's states in the gap.", "The cut breaks 10.8 La–Se (3.07 to 3.09 Å) and 3.6 La–N (2.38 Å) bonds per nm², for the two new faces together.", "The slab is bare and stoichiometric. A learned potential (PET-OMat) chose its cut and starting positions, from which r²SCAN+rVV10 relaxed it, with its middle held. A reconstruction may have been missed.", "The remaining notes are on the crystal's structure and ground state.", "The gap in r²SCAN+rVV10 is typically 20 to 30% too narrow, by our tests."], "values": {"surface_energy_J_per_m2": 0.96, "ionisation_energy_eV": 4.42, "electron_affinity_eV": 2.55, "ionisation_energy_hse06_eV": 4.7, "electron_affinity_hse06_eV": 2.31, "gap_at_face_eV": 1.73, "filled_surface_states_above_valence_top_eV": 0.15, "tensile_surface_stress_averaged_over_directions_N_per_m": 1.4, "outer_atoms_move_out_from_slab_middle_A": {"La": 0.04, "N": -0.37}}, "structure": {"cell": {"a": 13.347, "b": 10.342, "c": 6.57, "beta": 89.96}, "sites": [["La", "8f", 0.1255, 0.1816, 0.0295], ["La", "8f", 0.1647, 0.422, 0.5741], ["N", "8f", 0.2058, 0.3745, 0.9164], ["Se", "4e", 0, 0.4031, 0.25], ["Se", "8f", 0.1162, 0.1308, 0.5356]], "relaxed_in": "r²SCAN+rVV10", "starting_structure": "a calculated one from the Materials Project", "slab": {"atoms": 54, "thickness_A": 24.5, "surface_cell": {"a": 6.57, "b": 8.44, "gamma": 90.0}}}, "ground_state": {"method": "r²SCAN+rVV10", "program": "dft", "energy_above_hull_meV_per_atom": 0, "magnetic_order": "none"}, "notes_on_the_results": {"notes": ["Another cut of this face gives 0.97 J/m²."]}, "run_times": {"this_property": ["The learned potential PET-OMat, first guess at the structure, which DFT may not use (18 atoms): 8 s on 4 vCPUs (Intel Xeon).", "The learned potential PET-OMat, screening and relaxations of candidate slabs, 3 runs (at most 128 atoms): from 52 s (1 face) to 8.4 min (15 faces) on 16 vCPUs (AMD EPYC), summing to 10 min.", "r²SCAN+rVV10 relaxation in a fixed cell, 8 runs (cell with vacuum): from 27 s (36 atoms, 6 k-points, 5 steps) to 4.0 min (108 atoms, 4 k-points, 6 steps) on 16 vCPUs (AMD EPYC), summing to 9.2 min.", "r²SCAN+rVV10 single point, 13 runs: from 16 s (36 atoms, 4 k-points, cell with vacuum) to 1.8 min (108 atoms, 4 k-points, cell with vacuum) on 16 vCPUs (AMD EPYC), summing to 8.6 min.", "r²SCAN+rVV10 single point, 2 runs (18 atoms): 30 s (36 k-points) and 32 s (32 k-points) on 4 vCPUs (AMD EPYC).", "r²SCAN+rVV10 single point with band energies, 4 runs (cell with vacuum): from 89 s (54 atoms, 12 k-points, bands at 20 k-points) to 4.2 min (108 atoms, 4 k-points, bands at 12 k-points) on 16 vCPUs (AMD EPYC), summing to 8.9 min.", "r²SCAN+rVV10 single point with band energies, 2 runs (18 atoms, bands at 1 k-point): 24 s (16 k-points) and 30 s (36 k-points) on 4 vCPUs (AMD EPYC).", "HSE06 single point with band energies (18 atoms, 36 k-points, bands at 5 k-points): 32 s on 32 vCPUs (AMD EPYC).", "HSE06 single point (72 atoms, 2 k-points, cell with vacuum): 94 min on 32 vCPUs (Intel Xeon).", "HSE06 single point, 3 runs (36 atoms, 4 k-points, cell with vacuum): 21 to 55 min each on 16 vCPUs (AMD EPYC), summing to 1.9 h.", "Together these used 91 vCPU-hours.", "These runs were for 4 cuts of its faces together."]}}